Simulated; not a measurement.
{"formula": "PbTe2", "space_group": "Pa-3", "property": "surface energy and band edges", "of": {"face": "(1 1 0)", "termination": "Te, with Pb2Te2 at 1.12 Å beneath it as cut"}, "method": {"name": "r²SCAN+rVV10 on a slab", "program": "dft"}, "notes": ["The cut breaks 9.6 Pb–Te (3.25 Å) bonds per nm², for the two new faces together.", "The slab is bare and stoichiometric. A learned potential (PET-OMat) chose its cut and starting positions, from which r²SCAN+rVV10 relaxed it, with its middle held.", "The values leave out spin–orbit coupling.", "The remaining notes are on the crystal's structure and ground state.", "Without spin–orbit coupling, the gap in r²SCAN+rVV10 of a compound of Pb, Bi or Po can be far wider than the real one, as it is in PbTe and Bi₂Te₃.", "With spin–orbit coupling a gap in r²SCAN+rVV10 is usually too narrow, so it needn't be nearer the real one than the gap without."], "caution": "Some of these results are doubtful; see the notes after them.", "values": {"surface_energy_J_per_m2": null, "ionisation_energy_eV": null, "electron_affinity_eV": null}, "structure": {"cell": {"a": 7.683}, "sites": [["Pb", "4a", 0, 0, 0], ["Te", "8c", 0.3964, 0.3964, 0.3964]], "relaxed_in": "r²SCAN+rVV10", "starting_structure": "a calculated one from the Alexandria database", "slab": {"atoms": 36, "thickness_A": 16.3, "surface_cell": {"a": 7.68, "b": 10.87, "gamma": 90.0}}}, "ground_state": {"method": "r²SCAN+rVV10", "program": "dft", "energy_above_hull_meV_per_atom": 69, "magnetic_order": "none"}, "notes_on_the_results": {"notes": ["More than 3.5 Å below the face, neighbouring atoms move 0.7 Å against each other as the slab relaxes, so it may no longer be a piece of this crystal. So its figures are unreliable, and none is given as a value.", "The remaining notes are on the crystal's structure and ground state.", "Another structure of this formula, one built by analogy with a form of PbSe₂, in space group I4/mcm, lies 19 meV per atom below the crystal.", "Spin–orbit coupling takes the ground state's density of states at the Fermi level from 0.00 to 0.04 per eV per atom."], "on_the_method": {"known_error": "None applies, since it gives no value."}}, "run_times": {"this_property": ["The learned potential PET-OMat, first guess at the structure, which DFT may not use (12 atoms): 9 s on 4 vCPUs (AMD EPYC).", "The learned potential PET-OMat, screening and relaxations of candidate slabs, 3 runs (at most 128 atoms): from 1.8 min (1 face) to 7.1 min (9 faces) on 16 vCPUs (AMD EPYC), summing to 13 min.", "r²SCAN+rVV10 relaxation in a fixed cell, 11 runs (cell with vacuum): from 21 s (24 atoms, 9 k-points, 5 steps) to 4.0 min (36 atoms, 20 k-points, 10 steps) on 16 vCPUs (AMD EPYC), summing to 18 min.", "r²SCAN+rVV10 single point, 21 runs: from 15 s (24 atoms, 6 k-points, cell with vacuum) to 1.8 min (36 atoms, 40 k-points, cell with vacuum) on 16 vCPUs (AMD EPYC), summing to 15 min.", "r²SCAN+rVV10 single point, 4 runs: from 16 s (12 atoms, 80 k-points) to 28 s (24 atoms, 9 k-points, cell with vacuum) on 4 vCPUs (AMD EPYC), summing to 91 s.", "r²SCAN+rVV10 single point with band energies, 4 runs (cell with vacuum): from 65 s (36 atoms, 12 k-points, bands at 14 k-points) to 2.7 min (60 atoms, 9 k-points, bands at 14 k-points) on 16 vCPUs (AMD EPYC), summing to 6.6 min.", "r²SCAN+rVV10 single point with band energies, 2 runs (12 atoms, bands at 1 k-point): 10 s (32 k-points) and 10 s (54 k-points) on 4 vCPUs (AMD EPYC).", "HSE06 single point with band energies (12 atoms, 32 k-points, bands at 2 k-points): 30 s on 16 vCPUs (AMD EPYC).", "HSE06 single point, 4 runs (cell with vacuum): from 1.7 min (24 atoms, 9 k-points) to 2.1 min (24 atoms, 6 k-points) on 16 vCPUs (AMD EPYC), summing to 7.6 min.", "Together these used 17 vCPU-hours.", "These runs were for 6 cuts of its faces together."]}}